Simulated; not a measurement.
{"formula": "Mg5Au4Al", "space_group": "P4/mmm", "property": "optical response and colour of a metal", "method": {"name": "r²SCAN", "program": "dft", "known_error": "In our tests on 21 metals, its reflectance near 633 nm missed the measured one by 4 percentage points in the median, but by 19 to 28 in copper, TiN and AuAl₂, and in an earlier test by 38 in VN."}, "notes": ["The spectrum is that of independent particles, without local fields or spin–orbit coupling. The free electrons' damping isn't calculated, but taken as 0.1 eV. The transitions between bands are smeared by 0.1 eV, and their lifetimes, which would smooth peaks and dips, are left out.", "A reflectance is a flat surface's at normal incidence, and the colour is that of its mirror reflection in daylight. They and ε are means over polarisations. The film is free-standing and has that mean ε, and the sunlight is AM1.5G. The sphere is far smaller than the wavelength, and a value for a range is a mean over photon energy.", "r²SCAN puts the filled d bands of Au too high, so any transitions from them begin too low, in a true metal by some tenths of an eV.", "The lowest plasmon is taken as the first energy at which ε₁ rises through zero with an ε₂ under 2, or under 5 if that zero is sharp. The strongest peak of energy loss can lie far higher. Over 8 eV ε₁ often grazes zero, so the plasmon can be many eV wide, and another zero could have counted. Its energy hasn't been tested against measurement."], "structure": {"cell": {"a": 3.345, "c": 15.864}, "sites": [["Mg", "1a", 0, 0, 0], ["Mg", "2g", 0, 0, 0.1987], ["Mg", "2g", 0, 0, 0.3931], ["Au", "2h", 0.5, 0.5, 0.1002], ["Au", "2h", 0.5, 0.5, 0.3018], ["Al", "1d", 0.5, 0.5, 0.5]], "relaxed_in": "r²SCAN", "starting_structure": "a calculated one from the Alexandria database"}, "values": {"unscreened_plasma_energy_of_free_electrons_eV": 7.82, "least_unscreened_plasma_energy_over_polarisations_eV": 7.4, "polarisation_of_plasmon_and_onset": "none, as they are those of the mean ε", "lowest_plasmon_eV": 8.98, "interband_onset_eV": null, "reflectance_percent": {"450 nm": 86, "550 nm": 88, "633 nm": 87, "650 nm": 87}, "permittivity_at_633_nm": {"ε1": -31, "ε2": 14}, "interband_ε2": {"0.5 eV": 84, "0.75 eV": 45, "1 eV": 43, "1.25 eV": 44, "1.5 eV": 31, "2 eV": 12, "3 eV": 3.5, "5 eV": 2.4}, "plasmonic_quality_−ε1/ε2_at_633_nm": 2.3, "colour_CIELAB": {"L*": 95, "a*": -1, "b*": 1, "C*": 1}, "sunlight_absorbed_by_an_opaque_piece_percent": 14, "daylight_through_a_10_nm_film_percent": 23, "width_of_hyperbolic_range_eV": 0.0, "absorption_of_a_small_sphere_in_water_um2_per_um3": {"400 to 700 nm": 7.4, "700 to 1350 nm": 1.7}, "mean_interband_ε2_from_800_to_2500_nm": 47}, "ground_state": {"method": "r²SCAN", "program": "dft", "energy_above_hull_meV_per_atom": 78, "magnetic_order": "none"}, "notes_on_the_results": {"notes": ["The free electrons' plasma energy is 7.82 eV (8.0 across c and 7.4 along c). With the transitions between bands, the lowest plasmon lies at 8.98 eV, where the mean ε₁ rises through zero and ε₂, with the free electrons' part, is 1.7.", "Up to 8 eV, the mean ε₂ of the transitions between bands has a local peak of 2.6 at 6.2 eV. It is already over 1 at 0.3 eV, the lowest energy that is looked at, so no onset is given. A clear window, in which it stays under 1 just above the plasmon, is looked for only where the plasmon lies under 5 eV.", "Between 0.5 and 5 eV, a small sphere of it in water absorbs with its most prominent peak at 4.64 eV, where its cross-section for each volume is 209 μm² per μm³ and ε is −3.7 + 2.3i for the polarisation that absorbs most. The sphere's plasmon needs ε₁ near −3.5 and a small ε₂."]}, "run_times": {"this_property": ["r²SCAN single point with independent-particle optics (10 atoms, 324 k-points, 162-point k-mesh for the optics, 120 bands, k·p interpolation between the k-points): 75 s on 4 vCPUs (AMD EPYC)."]}}